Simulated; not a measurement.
{"conductor": "Ru (hcp)", "grain_boundary": "asymmetric 70° boundary (10 -6 -4 1)/(8 -6 -2 -9)", "guest": "H", "series": ["One H atom in each repeat of the asymmetric 70° boundary (10 -6 -4 1)/(8 -6 -2 -9) of Ru (hcp)"], "method_of_the_energies": "Plane-wave PAW DFT in our DFT code, at 0 K, without vibrations or spin–orbit coupling. The periodic cell has 238 atoms, and two boundaries about 16 Å apart, which an inversion makes alike. r²SCAN relaxed its atoms (to 0.015 eV/Å, on a coarser mesh, and without the program's test for saddles) and its third vector. The energies are single points on a mesh of 20 k-points in the whole zone, in a single layer along the normal, with a Gaussian smearing of 0.15 eV extrapolated to none, and with the search for lower electronic states on. Those in PBEsol and RPBE are on r²SCAN's structures, scaled evenly to each method's own bulk volume. The plane waves fade out smoothly around 540 eV in r²SCAN, 510 eV in PBEsol and 510 eV in RPBE. The segregation energy is the cost of moving the guest to the boundary from the perfect crystal, so a negative one favours the boundary. In the perfect crystal the guest has the lowest of 3 forms that r²SCAN relaxed, in holes that a learned potential proposed or in an atom's place. That cell is fixed, and has 144 sites and 66 k-points. Any of the host's atoms that are gained or lost count at the bulk's energy. The clean boundary has the same cutoffs and k-points.", "method_of_the_resistance": "Landauer transmission at zero bias between two semi-infinite perfect crystals, from plane-wave PAW DFT in our DFT code, in r²SCAN, PBEsol and LAK (the meta-GGA of Lebeda, Aschebrock and Kümmel), all on one structure. The junction's potential comes from a slab of 344 atoms, with about 15 Å or more of each crystal, k-points that span 38 Å or more, a Gaussian smearing of 0.1 eV and no search for lower electronic states. Each crystal's potential comes from a bulk run of its own. The plane waves fade out smoothly around 540 eV in r²SCAN, 510 eV in PBEsol and 570 eV in LAK. The conductance per area, G, is averaged over the electrons' energies at 300 K, with the atoms at rest, and is summed over 52 inequivalent k-points in r²SCAN, on a fixed mesh of 10×10. With G₁ and G₂ the perfect crystals' ballistic conductances, the specific resistance is 1/G − (1/G₁ + 1/G₂)/2, a formula that takes the arriving electrons' directions to be randomised. 1 fΩ m² is 10⁻¹⁵ Ω m². The junction is one boundary of the periodic cell, cut midway to the next on each side, and not relaxed again. The program's second, refined self-consistent run was left out.", "structure_found_by": "The clean boundary is the lowest that r²SCAN relaxed after a search on learned potentials. The learned potential PET-MAD relaxed one H atom in each of 152 of the boundary's holes, which gave 112 unlike sites that lie within 4 Å of its plane and beside a disturbed atom. This series takes that potential's three lowest, and others spread evenly over its ranks. This one was number 14 from the lowest, and r²SCAN relaxed it, with no annealing. The guests repeat with the cell.", "tests": "For three lone O and C atoms at such boundaries in Ru and Cu, finer meshes at the boundary changed the segregation energy by at most 0.025 eV (2.5%). A finer sum over k-points, with 15 Å of each crystal in place of 11, changed the added resistance by at most 3% of itself. Thicker grains weren't tested with a guest. Without one, grains about 1.7 times as thick changed the resistance by 7% in MoSi2, by 4% in Cu and by under 2% in seven other conductors. On 15 ordered grain boundaries in 11 conductors, 25 Å of each crystal in the slab changed the resistance by at most 0.5%. As a second code, SIESTA with TBtrans repeated 21 of our smaller general boundaries and faults in PBEsol, on the same structures and by the same formula. Of those, 9 had guests, and all were drawn at random. Our DFT code's whole resistance differed from SIESTA's by a median 0.9%, and by at most 19%.", "lab_check": "We found no usable measurement of what a known amount of an impurity adds to a boundary's resistance. On elemental metals' clean boundaries this method missed its lab check, as in earlier studies, since real polycrystals resisted up to several times as much. These energies haven't been compared with measurements.", "geometry": {"chosen": "At random, from the boundaries with unlike planes on the two sides that fit a small periodic cell, are turned by over 15° and lie over 10° from a symmetric one. It stands for a general boundary, but isn't a draw from a real film's.", "lower grain": {"plane": "(10 -6 -4 1)", "along_x": "[0 -1 1 -2]"}, "upper grain": {"plane": "(8 -6 -2 -9)", "along_x": "[-2 -5 7 0]"}, "disorientation_deg": 70, "that_smallest_equivalent_rotation's_axis_from_the_boundary's_normal_deg": 36, "largest_strain_of_either_grain_in_the_plane_percent": 0.14, "r²SCAN_lattice_constants_A": [2.704, 2.704, 4.262]}, "guests_per_nm2": 0.99, "segregation_energy_eV": {"r²SCAN": -0.27, "PBEsol": -0.27, "RPBE": -0.25}, "resistance": {"r²SCAN": {"specific_resistance_fOhm_m2": 0.769, "conductance_per_fOhm_m2": 0.7128, "perfect_crystal's_ballistic_conductance_per_fOhm_m2": {"lower grain": 1.48, "upper grain": 1.69}, "percent_of_channels_reflected": {"lower grain": 51.9, "upper grain": 57.7}, "percent_that_must_reflect_for_want_of_a_channel_at_the_same_wavevector_of_this_cell": {"lower grain": 0.0, "upper grain": 12.0}, "change_in_the_resistance_on_every_other_k_point_percent": 0.3}, "PBEsol": {"specific_resistance_fOhm_m2": 0.771, "conductance_per_fOhm_m2": 0.7102, "perfect_crystal's_ballistic_conductance_per_fOhm_m2": {"lower grain": 1.48, "upper grain": 1.68}, "percent_of_channels_reflected": {"lower grain": 51.9, "upper grain": 57.7}, "percent_that_must_reflect_for_want_of_a_channel_at_the_same_wavevector_of_this_cell": {"lower grain": 0.0, "upper grain": 13.0}, "change_in_the_resistance_on_every_other_k_point_percent": 0.0}, "LAK": {"specific_resistance_fOhm_m2": 0.776, "conductance_per_fOhm_m2": 0.7098, "perfect_crystal's_ballistic_conductance_per_fOhm_m2": {"lower grain": 1.48, "upper grain": 1.69}, "percent_of_channels_reflected": {"lower grain": 52.2, "upper grain": 57.9}, "percent_that_must_reflect_for_want_of_a_channel_at_the_same_wavevector_of_this_cell": {"lower grain": 0.0, "upper grain": 12.0}, "change_in_the_resistance_on_every_other_k_point_percent": 0.3}}, "its_range_across_methods_as_percent_of_their_mean": 0.9, "resistivity_that_one_such_boundary_across_a_line_every_10_nm_would_add_uOhm_cm": {"r²SCAN": 7.69, "PBEsol": 7.71, "LAK": 7.76}, "the_clean_boundary": {"r²SCAN_energy_J_m2": 2.21, "specific_resistance_fOhm_m2": {"r²SCAN": 0.76, "PBEsol": 0.763, "LAK": 0.765}}, "added_resistance": {"fOhm_m2": {"r²SCAN": 0.01, "PBEsol": 0.009, "LAK": 0.011}, "as_percent_of_the_clean": {"r²SCAN": 1.3, "PBEsol": 1.2, "LAK": 1.4}, "agreement": "It's within our margin of 1.5% in every method.", "fOhm_m2_on_every_other_k_point": {"r²SCAN": 0.009, "PBEsol": 0.008, "LAK": 0.011}}, "the_boundary": {"about": "In r²SCAN, against the perfect crystal with as many atoms. An atom is disturbed if its dozen or so nearest neighbours lie, as a root mean square, over 0.26 Å from their places on either side. Those counts, the distances and the holes are of the host's atoms alone. A guest's neighbours reach to 1.25 times its shortest bond to another element, allowing for the atoms' sizes.", "guests": [{"height_over_the_boundary's_plane_A": 1.4, "neighbours_A": [["Ru", 1.86], ["Ru", 1.88], ["Ru", 1.89], ["Ru", 2.04], ["Ru", 2.21]], "Voronoi_volume_A3": 8.9, "Bader_charge_e": -0.21}], "the_guest_in_the_bulk": {"sort": "an added atom", "neighbours_A": [["Ru", 1.93], ["Ru", 1.93], ["Ru", 1.93], ["Ru", 1.93], ["Ru", 1.93], ["Ru", 1.93]], "Voronoi_volume_A3": 7.2, "Bader_charge_e": -0.23}, "farthest_that_a_host_atom_moved_A": 0.09, "with_the_guests": {"repeat's_area_A2": 100.7, "excess_volume_A3_per_A2": 0.3, "disturbed_atoms_per_nm2": 38.7, "thickness_of_their_layer_A": 6.9, "change_in_pairs_within_3.24_A_per_nm2": {"Ru–Ru": -16.9}, "shortest_distances_A": {"Ru–Ru": {"here": 2.4, "in_the_bulk": 2.64}}, "roomiest_hole's_distance_to_its_atoms_A": {"here": 2.1, "in_the_bulk": 1.89}}, "clean": {"repeat's_area_A2": 100.7, "excess_volume_A3_per_A2": 0.29, "disturbed_atoms_per_nm2": 38.7, "thickness_of_their_layer_A": 6.9, "change_in_pairs_within_3.24_A_per_nm2": {"Ru–Ru": -16.9}, "shortest_distances_A": {"Ru–Ru": {"here": 2.39, "in_the_bulk": 2.64}}, "roomiest_hole's_distance_to_its_atoms_A": {"here": 2.11, "in_the_bulk": 1.89}}}, "structure": {"repeat_in_the_plane_A": [[9.7382, 0.0, 0.0], [4.1066, 10.3436, 0.0]], "lower_crystal": {"fills_the_heights_below_A": -0.134, "vectors_A": [[-9.7382, 0.0, 0.0], [-4.1066, -10.3436, 0.0], [-3.7427, -2.0334, 0.2681]], "atoms_A": [["Ru", 5.054, 1.687, -1.586], ["Ru", 3.558, 0.169, -0.022]]}, "atoms_between_A": [["Ru", 3.566, 0.166, -0.027], ["Ru", 10.279, 10.177, 0.027], ["Ru", 3.91, 8.487, 0.289], ["Ru", 6.545, 8.134, 0.321], ["Ru", 9.913, 6.444, 0.543], ["Ru", 2.799, 6.115, 0.569], ["Ru", 6.176, 4.414, 0.779], ["Ru", 8.796, 4.071, 0.798], ["Ru", 2.45, 2.377, 1.018], ["Ru", 5.062, 2.042, 1.081], ["Ru", 8.416, 0.346, 1.313], ["Ru", 1.319, 0.01, 1.341], ["Ru", 8.787, 8.667, 1.613], ["Ru", 11.403, 8.318, 1.675], ["Ru", 5.03, 6.625, 1.887], ["Ru", 7.657, 6.282, 1.924], ["Ru", 11.054, 4.584, 2.089], ["Ru", 3.935, 4.252, 2.136], ["Ru", 9.941, 2.193, 2.388], ["Ru", 7.309, 2.55, 2.405], ["Ru", 3.553, 0.505, 2.666], ["Ru", 6.167, 0.194, 2.701], ["Ru", 3.911, 8.854, 2.924], ["Ru", 6.503, 8.493, 2.985], ["Ru", 9.934, 6.799, 3.245], ["Ru", 2.793, 6.49, 3.275], ["Ru", 8.82, 4.407, 3.436], ["Ru", 6.181, 4.758, 3.482], ["Ru", 2.45, 2.702, 3.718], ["Ru", 5.059, 2.383, 3.744], ["Ru", 8.394, 0.7, 3.945], ["Ru", 1.336, 0.351, 3.996], ["Ru", 8.849, 9.0, 4.226], ["Ru", 11.426, 8.712, 4.422], ["Ru", 7.617, 6.65, 4.532], ["Ru", 5.018, 7.046, 4.639], ["Ru", 11.022, 4.876, 4.744], ["Ru", 3.941, 4.626, 4.746], ["Ru", 9.963, 2.513, 4.978], ["Ru", 7.301, 2.917, 5.074], ["Ru", 3.569, 0.818, 5.361], ["Ru", 6.162, 0.511, 5.48], ["Ru", 8.776, 4.887, 5.962], ["Ru", 6.952, 8.699, 5.98], ["Ru", 12.239, 6.779, 5.984], ["Ru", 9.709, 7.31, 6.019], ["Ru", 6.146, 5.243, 6.228], ["Ru", 5.009, 2.858, 6.251], ["Ru", 8.606, 0.194, 6.433], ["Ru", 2.34, 2.876, 6.498], ["Ru", 1.322, 0.317, 6.566], ["Ru", 4.384, 8.395, 6.681], ["Ru", 3.669, 4.982, 7.166], ["Ru", 9.505, 2.479, 7.347], ["Ru", 11.363, 8.739, 7.39], ["Ru", 10.788, 4.95, 7.444], ["Ru", 6.968, 1.917, 7.67], ["Ru", 7.717, 6.883, 7.814], ["Ru", 8.908, 9.229, 7.959], ["Ru", 7.961, 4.325, 8.144], ["Ru", 4.274, 1.601, 8.195], ["H", 3.326, -0.002, 8.29], ["Ru", 5.141, 6.575, 8.471], ["Ru", 6.177, 8.947, 8.545], ["Ru", 5.498, 3.948, 8.584], ["Ru", 1.656, 1.354, 8.774], ["Ru", 12.171, 6.314, 9.01], ["Ru", 2.767, 3.627, 9.07], ["Ru", 8.808, 0.896, 9.234], ["Ru", 3.585, 8.617, 9.264], ["Ru", 9.544, 5.887, 9.531], ["Ru", 9.957, 3.279, 9.676], ["Ru", 6.168, 0.498, 9.713], ["Ru", 10.678, 8.292, 9.811], ["Ru", 6.916, 5.53, 10.104], ["Ru", 7.307, 2.828, 10.163], ["Ru", 8.053, 7.891, 10.287], ["Ru", 3.568, 0.125, 10.315], ["Ru", 4.312, 5.166, 10.584], ["Ru", 4.689, 2.493, 10.66], ["Ru", 5.057, 10.135, 10.823], ["Ru", 5.437, 7.547, 10.89], ["Ru", 11.45, 4.809, 11.157], ["Ru", 2.081, 2.153, 11.239], ["Ru", 12.165, 9.757, 11.385], ["Ru", 12.557, 7.175, 11.441], ["Ru", 8.811, 4.423, 11.683], ["Ru", 9.19, 1.773, 11.727], ["Ru", 9.531, 9.393, 11.918], ["Ru", 9.929, 6.8, 11.967], ["Ru", 6.188, 4.04, 12.219], ["Ru", 6.553, 1.405, 12.246], ["Ru", 6.931, 9.031, 12.45], ["Ru", 7.312, 6.433, 12.512], ["Ru", 3.574, 3.678, 12.749], ["Ru", 3.945, 1.049, 12.786], ["Ru", 4.307, 8.673, 13.005], ["Ru", 4.689, 6.06, 13.04], ["Ru", 10.677, 3.309, 13.283], ["Ru", 1.319, 0.686, 13.323], ["Ru", 11.425, 8.302, 13.54], ["Ru", 11.804, 5.686, 13.591], ["Ru", 8.055, 2.931, 13.809], ["Ru", 8.437, 0.312, 13.858], ["Ru", 8.806, 7.931, 14.076], ["Ru", 9.182, 5.32, 14.124], ["Ru", 5.438, 2.566, 14.349], ["Ru", 9.922, 10.292, 14.39], ["Ru", 6.181, 7.565, 14.612], ["Ru", 6.559, 4.95, 14.658], ["Ru", 2.819, 2.201, 14.884], ["Ru", 7.3, 9.922, 14.924], ["Ru", 3.563, 7.191, 15.148], ["Ru", 3.94, 4.577, 15.194], ["Ru", 9.932, 1.832, 15.422], ["Ru", 4.679, 9.562, 15.465], ["Ru", 10.676, 6.824, 15.684], ["Ru", 11.054, 4.21, 15.729], ["Ru", 7.312, 1.464, 15.96], ["Ru", 11.796, 9.19, 16.003]], "upper_crystal": {"fills_the_heights_above_A": 16.11, "vectors_A": [[-9.7382, 0.0, 0.0], [-4.1066, -10.3436, 0.0], [0.7426, 4.988, 0.2679]], "atoms_A": [["Ru", 8.055, 6.454, 16.221], ["Ru", 8.433, 3.837, 16.266]]}}, "run_times": ["relaxations of the guest in the boundary's holes, on the learned potential PET-MAD (238 atoms): 523 s on 32 vCPUs (Intel Xeon).", "r²SCAN relaxation of the boundary with its guest, in our DFT code (238 atoms): 904 s on 32 vCPUs (Intel Xeon).", "r²SCAN single points of the grains' perfect crystals, in our DFT code, 2 runs (2 atoms): 10 to 12 s each on one H200.", "r²SCAN relaxation of the clean boundary, in our DFT code (236 atoms): 16 s on one H200.", "relaxations of the guest in the perfect crystal's holes, on the learned potential PET-MAD (145 atoms): 96 s on 32 vCPUs (AMD EPYC).", "r²SCAN relaxation of the guest in the perfect crystal, in our DFT code, 3 runs (144 to 145 atoms): 14 to 18 s each on one H200.", "r²SCAN single point of the perfect supercell, in our DFT code (144 atoms): 56 s on 16 vCPUs (AMD EPYC).", "r²SCAN single point of the guest in the perfect crystal, in our DFT code (145 atoms): 90 s on one H200.", "r²SCAN single point of the perfect supercell, in our DFT code (144 atoms): 72 s on one H200.", "PBEsol relaxation of the bulk, in our DFT code (2 atoms): 8 s on 16 vCPUs (AMD EPYC).", "PBEsol single point of the guest in the perfect crystal, in our DFT code (145 atoms): 52 s on one H200.", "PBEsol single point of the perfect supercell, in our DFT code (144 atoms): 40 s on one H200.", "RPBE relaxation of the bulk, in our DFT code (2 atoms): 9 s on 16 vCPUs (AMD EPYC).", "RPBE single point of the guest in the perfect crystal, in our DFT code (145 atoms): 69 s on one H200.", "RPBE single point of the perfect supercell, in our DFT code (144 atoms): 44 s on one H200.", "r²SCAN single point of the bicrystal with its guests, in our DFT code (238 atoms): 112 s on one H100.", "PBEsol single point of the bicrystal with its guests, in our DFT code (238 atoms): 46 s on one H100.", "PBEsol single points of the grains' perfect crystals, in our DFT code (2 atoms): 13 s on one H200.", "RPBE single point of the bicrystal with its guests, in our DFT code (238 atoms): 52 s on one H100.", "RPBE single points of the grains' perfect crystals, in our DFT code (2 atoms): 9 s on one H200.", "r²SCAN single point of the bicrystal, in our DFT code (236 atoms): 90 s on one H200.", "PBEsol single point of the bicrystal, in our DFT code (236 atoms): 50 s on one H200.", "RPBE single point of the bicrystal, in our DFT code (236 atoms): 46 s on one H200.", "r²SCAN transmission in our DFT code (344 atoms): 338 s on one H100.", "PBEsol transmission in our DFT code (344 atoms): 310 s on one H100.", "LAK transmission in our DFT code (344 atoms): 380 s on one H100.", "r²SCAN transmission in our DFT code (343 atoms): 297 s on one H200.", "PBEsol transmission in our DFT code (343 atoms): 279 s on one H200.", "LAK transmission in our DFT code (343 atoms): 324 s on one H200.", "r²SCAN relaxation of the boundary with its guests taken out again, in our DFT code (236 atoms): 227 s on 32 vCPUs (AMD EPYC)."]}